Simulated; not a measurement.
{"formula": "TmCrO3", "space_group": "Pnma", "property": "band gap and magnetic moments under pressure", "method": {"name": "r²SCAN+U (U = 1 eV on Cr), from cells of slightly less and more volume with the shape and atoms relaxed, at 0 K", "program": "our DFT code", "known_error": "In our tests of r²SCAN on nine mostly stiff crystals without moments, the gap's dE/d ln V was on average 1.0 eV from the measured one and its dE/dP 7 meV per GPa, though a soft crystal's error per GPa can be many times that, and those tests say nothing of a magnet's slopes; none of those tests used our PAW files with 4f in the core."}, "notes": ["The remaining notes are on the crystal's structure and ground state.", "Tm is calculated as trivalent, with its 4f electrons held in the core, so their moment and levels are left out. Its PAW file is pslibrary's, regenerated with an added f projector that was set by agreement with VASP.", "Tm's empty 4f level may really lie below the conduction band, and narrow the gap.", "In our tests on oxides, the gap in r²SCAN with a U missed measured ones by 0.5 eV on average, and was about as often too wide as too narrow.", "r²SCAN+U can choose the wrong magnetic order, or give one to a crystal that really has none."], "caution": "Some of these results are doubtful; see the notes after them.", "structure": {"cell": {"a": 5.503, "b": 7.476, "c": 5.169}, "sites": [["Tm", "4c", 0.072, 0.25, 0.4791], ["Cr", "4a", 0, 0, 0], ["O", "4c", 0.4578, 0.25, 0.6168], ["O", "8d", 0.1955, 0.5589, 0.6896]], "relaxed_in": "r²SCAN+U (U = 1 eV on Cr)", "starting_structure": "a calculated one from the Materials Project"}, "values": {"gap_slope_with_pressure_meV_per_GPa": null, "gap_slope_with_log_volume_eV": null, "least_direct_gap_slope_with_log_volume_eV": null, "log_moment_slope_with_log_volume": 0.25, "hydrostatic_bulk_modulus_GPa": 214}, "ground_state": {"method": "r²SCAN+U", "program": "our DFT code", "energy_above_hull_meV_per_atom": 0, "band_gap_eV": 3.03, "magnetic_order_without_4f_moments": "antiferromagnetic"}, "notes_on_the_results": {"notes": ["With 2% less and more volume (steps of 0.02 in ln V), and the shape and atoms relaxed, in the same magnetic order, the pressure changes by +4.47 and −4.10 GPa, which is a bulk modulus of 214 GPa. Each 1% of volume changes a by 0.24%, b by 0.38% and c by 0.37%.", "The r²SCAN+U gap changes by +4 meV when squeezed and by −18 meV when stretched. Those make no single slope. The squeezed side alone gives a dE/d ln V of −0.21 eV and the stretched side −0.89, and neither counts as a result.", "The least direct gap changes by +4 meV when squeezed and by −26 meV when stretched. Those make no single slope. The squeezed side alone gives a dE/d ln V of −0.19 eV and the stretched side −1.28, and neither counts as a result.", "The integral of the spin density's size, which is 0.60 μB per atom, changes by −0.51% when squeezed and by +0.51% when stretched, so d ln m/d ln V is 0.25.", "The remaining notes are on the crystal's structure and ground state.", "Learned potentials relaxed some other structures of this formula and put them higher, and DFT didn't calculate them, so one may still be lower."]}, "run_times": {"this_property": ["Our DFT code, r²SCAN+U relaxation in a fixed cell, 8 runs (20 atoms, 200 k-points, spin-polarised): from 28 s (1 step) to 79 s (4 steps) on 16 vCPUs (AMD EPYC), summing to 6.1 min.", "Our DFT code, r²SCAN+U single point with band energies, 3 runs (20 atoms, 200 k-points, spin-polarised): from 25 s (bands at 54 k-points) to 28 s (bands at 75 k-points) on 16 vCPUs (AMD EPYC), summing to 80 s.", "Together these used 2.0 vCPU-hours."]}}